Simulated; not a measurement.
{"formula": "Ga2O3", "space_group": "C2/m", "property": "the elastic constants, and the bulk, shear and Young's moduli, in a hybrid", "method": {"name": "small strains in a hybrid, starting from the crystal as relaxed in r²SCANh", "program": "dft", "run_in": "r²SCANh", "as_run": ["The DFT code strained the relaxed crystal in r²SCANh. Its stresses are corrected for a coarse k-mesh by runs of r²SCAN."], "in_general": "The crystal is strained slightly along each independent direction, in the hybrid that relaxed it and its own magnetic order. Each cell's atoms are relaxed on a coarse k-mesh, and r²SCAN's change of stress on a fine one corrects for that, except in a magnetic or correlated insulator, or where a strain nearly closes r²SCAN's gap. The moduli are Hill's means at 0 K. The DFT code relaxes the crystal and each strained cell's atoms, and gives the stresses. Our own scripts combine them and fit the constants."}, "notes": ["The DFT code strained the relaxed crystal in r²SCANh. Its stresses are corrected for a coarse k-mesh by runs of r²SCAN."], "values": {"bulk_modulus_in_GPa": 189, "shear_modulus_in_GPa": 83, "Young's_modulus_in_GPa": 216}, "structure": {"cell": {"a": 12.218, "b": 3.029, "c": 5.793, "beta": 103.82}, "sites": [["Ga", "4i", 0.0905, 0, 0.2947], ["Ga", "4i", 0.3413, 0, 0.1854], ["O", "4i", 0.164, 0, 0.6091], ["O", "4i", 0.1734, 0, 0.0636], ["O", "4i", 0.4963, 0, 0.7563]], "relaxed_in": "r²SCANh", "starting_structure": "a measured one from the Crystallography Open Database"}, "notes_on_the_results": {"notes": ["Elastic constants in GPa (atoms relaxed under strains of about 1%, x along a and y in the plane of a and b): C₁₁ = 254, C₁₂ = 130, C₁₃ = 143, C₂₂ = 367, C₂₃ = 87.7, C₃₃ = 369, C₄₄ = 56.7, C₅₅ = 77.3, C₆₆ = 102, C₁₅ = −19.9, C₂₅ = 13.7, C₃₅ = 9.4, C₄₆ = 19.7.", "A polycrystal, by Hill's mean: bulk modulus 189 GPa, shear modulus 82.5 GPa, Young's modulus 216 GPa, Poisson's ratio 0.31.", "Held at the hybrid's lattice and not its own, and with its atoms relaxed, r²SCAN gives a bulk modulus of 189 GPa and a shear modulus of 80.4 GPa."]}, "run_times": {"this_calculation": ["r²SCAN relaxation in a fixed cell for the elastic constants, 9 runs (10 atoms, 200 k-points): from 9 s (5 steps) to 23 s (6 steps) on 16 vCPUs, summing to 2.3 min.", "r²SCANh relaxation in a fixed cell for the elastic constants, 8 runs (10 atoms, 36 k-points): from 26 s (2 steps) to 91 s (4 steps) on 16 vCPUs, summing to 7.2 min.", "r²SCAN single point for the elastic constants, 16 runs (10 atoms): from 2 s (36 k-points) to 8 s (200 k-points) on 4 vCPUs (AMD EPYC), summing to 70 s.", "Together these used 2.6 vCPU-hours."]}}